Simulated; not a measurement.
{"formula": "C10H6Cl3NO2S", "space_group": "P-1", "property": "electric field gradients and quadrupole couplings", "method": {"name": "r²SCAN+rVV10", "program": "dft", "known_error": "In our tests on 74 crystals, 83 quadrupole couplings of various elements lay typically 10% from the measured ones, and within 25% four times in five, though small ones can be far off."}, "notes": ["The gradients are for atoms at rest. Vzz is the tensor's principal value of largest size. A coupling is the size of eQVzz/h, for the isotope's tabulated quadrupole moment Q (Stone, IAEA, INDC(NDS)-0833, 2021). A site's number counts its element's sites in the structure's order.", "Our tests had no ²H, and no ¹⁴N in a molecule. Where water or a CH₃, NH₃ or NH₄ group turns, a measured coupling is an average, and can be far smaller."], "caution": "Some of these results are doubtful; see the notes after them.", "structure": {"cell": {"a": 5.493, "b": 8.468, "c": 12.141, "alpha": 97.44, "beta": 89.58, "gamma": 91.64}, "sites": [["C", "2i", 0.0156, 0.3563, 0.2262], ["C", "2i", 0.0516, 0.2823, 0.1109], ["C", "2i", 0.0716, 0.7538, 0.0813], ["C", "2i", 0.0815, 0.8397, 0.2673], ["C", "2i", 0.1021, 0.6851, 0.9718], ["C", "2i", 0.1107, 0.0824, 0.7727], ["C", "2i", 0.1265, 0.1328, 0.8888], ["C", "2i", 0.1641, 0.3785, 0.4087], ["C", "2i", 0.1946, 0.7405, 0.1783], ["C", "2i", 0.3607, 0.3121, 0.4731], ["H", "2i", -0.0176, 0.3522, 0.4396], ["H", "2i", 0.1854, 0.5072, 0.409], ["H", "2i", 0.2483, 0.6034, 0.9488], ["H", "2i", 0.3373, 0.1833, 0.4705], ["H", "2i", 0.3518, 0.3651, 0.56], ["H", "2i", 0.4602, 0.6603, 0.5603], ["O", "2i", 0.1403, 0.5484, 0.7443], ["O", "2i", 0.1784, 0.3055, 0.2943], ["N", "2i", 0.2881, 0.0888, 0.9558], ["S", "2i", 0.2935, 0.1567, 0.0869], ["Cl", "2i", 0.1667, 0.8564, 0.402], ["Cl", "2i", 0.3001, 0.9544, 0.6978], ["Cl", "2i", 0.4361, 0.6243, 0.1944]], "relaxed_in": "r²SCAN+rVV10", "starting_structure": "a measured one from the Crystallography Open Database"}, "values": {"sites": {"C1": {"Vzz_1e21_V_per_m2": -2.9, "asymmetry": 0.97}, "C2": {"Vzz_1e21_V_per_m2": -1.61, "asymmetry": 0.1}, "C3": {"Vzz_1e21_V_per_m2": 1.43, "asymmetry": 0.69}, "C4": {"Vzz_1e21_V_per_m2": -2.61, "asymmetry": 0.72}, "C5": {"Vzz_1e21_V_per_m2": 3.45, "asymmetry": 0.08}, "C6": {"Vzz_1e21_V_per_m2": 2.97, "asymmetry": 0.3}, "C7": {"Vzz_1e21_V_per_m2": 1.86, "asymmetry": 0.59}, "C8": {"Vzz_1e21_V_per_m2": 4.99, "asymmetry": 0.05}, "C9": {"Vzz_1e21_V_per_m2": 2.68, "asymmetry": 0.53}, "C10": {"Vzz_1e21_V_per_m2": 0.74, "asymmetry": 0.18}, "H1": {"Vzz_1e21_V_per_m2": 2.72, "asymmetry": 0.08, "isotope": "2H", "quadrupole_coupling_size_MHz": 0.188, "highest_NQR_line_MHz": 0.145}, "H2": {"Vzz_1e21_V_per_m2": 2.67, "asymmetry": 0.09, "isotope": "2H", "quadrupole_coupling_size_MHz": 0.185, "highest_NQR_line_MHz": 0.143}, "H3": {"Vzz_1e21_V_per_m2": 2.79, "asymmetry": 0.04, "isotope": "2H", "quadrupole_coupling_size_MHz": 0.193, "highest_NQR_line_MHz": 0.146}, "H4": {"Vzz_1e21_V_per_m2": 2.79, "asymmetry": 0.03, "isotope": "2H", "quadrupole_coupling_size_MHz": 0.193, "highest_NQR_line_MHz": 0.146}, "H5": {"Vzz_1e21_V_per_m2": 2.75, "asymmetry": 0.02, "isotope": "2H", "quadrupole_coupling_size_MHz": 0.19, "highest_NQR_line_MHz": 0.144}, "H6": {"Vzz_1e21_V_per_m2": 2.79, "asymmetry": 0.02, "isotope": "2H", "quadrupole_coupling_size_MHz": 0.193, "highest_NQR_line_MHz": 0.146}, "O1": {"Vzz_1e21_V_per_m2": -14.1, "asymmetry": 0.09, "isotope": "17O", "quadrupole_coupling_size_MHz": 8.7, "highest_NQR_line_MHz": 2.61}, "O2": {"Vzz_1e21_V_per_m2": 14.9, "asymmetry": 0.49, "isotope": "17O", "quadrupole_coupling_size_MHz": 9.2, "highest_NQR_line_MHz": 2.65}, "N": {"Vzz_1e21_V_per_m2": -9.01, "asymmetry": 0.03, "isotope": "14N", "quadrupole_coupling_size_MHz": 4.45, "highest_NQR_line_MHz": 3.37}, "S": {"Vzz_1e21_V_per_m2": 19.7, "asymmetry": 0.39, "isotope": "33S", "quadrupole_coupling_size_MHz": 33.0, "highest_NQR_line_MHz": 16.9}, "Cl1": {"Vzz_1e21_V_per_m2": 35.7, "asymmetry": 0.21, "Vzz_axis": "towards a neighbouring C", "isotope": "35Cl", "quadrupole_coupling_size_MHz": 70.5, "highest_NQR_line_MHz": 35.5}, "Cl2": {"Vzz_1e21_V_per_m2": 36.4, "asymmetry": 0.11, "Vzz_axis": "towards a neighbouring C", "isotope": "35Cl", "quadrupole_coupling_size_MHz": 72.0, "highest_NQR_line_MHz": 36.1}, "Cl3": {"Vzz_1e21_V_per_m2": 35.8, "asymmetry": 0.1, "Vzz_axis": "towards a neighbouring C", "isotope": "35Cl", "quadrupole_coupling_size_MHz": 70.6, "highest_NQR_line_MHz": 35.4}}}, "ground_state": {"method": "r²SCAN+rVV10", "program": "dft", "energy_above_hull_meV_per_atom": 317, "magnetic_order": "none"}, "notes_on_the_results": {"notes": ["By Löwdin's projections, Cl1's p orbital along the axis of Vzz holds 1.25 electrons, and the two across it 1.91 each on average; Cl2's p orbital along the axis of Vzz holds 1.25 electrons, and the two across it 1.93 each on average; Cl3's p orbital along the axis of Vzz holds 1.24 electrons, and the two across it 1.92 each on average. These counts move charge from anions to cations, so they compare only between sites with like neighbours, and to about 0.03 electron. In our tests such counts followed large changes of a gradient, but not always those of about 10%.", "Where the asymmetry is near 1, Vzz's sign and axis say little.", "The remaining notes are on the crystal's structure and ground state.", "Its volume ends 7% smaller than in the measured structure from which it began. The calculation leaves out thermal and zero-point expansion.", "In our tests on crystals of molecules, so narrow a gap in r²SCAN+rVV10 was typically 25 to 40% narrower than HSE06's, which may itself be too narrow."]}, "run_times": {"this_property": ["r²SCAN+rVV10 single point with electric field gradients (46 atoms, 80 k-points): 25 s on 16 vCPUs (AMD EPYC).", "r²SCAN+rVV10 single point (46 atoms, 80 k-points): 39 s on 16 vCPUs (AMD EPYC).", "Together these used 17 vCPU-minutes."]}}